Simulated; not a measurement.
{"formula": "Ca2(CN2)Cl2", "space_group": "C2/m", "property": "spin–orbit splittings at the band edges", "method": {"name": "r²SCAN with spin–orbit coupling", "program": "dft", "known_error": "In our tests on 11 semiconductors with no atom heavier than tellurium, r²SCAN's split-off energies were typically 5% under the measured ones (in Carrier and Wei, arXiv:cond-mat/0403409), while its gaps are usually too narrow, and its spin splittings have had only one test against measurement (Sakano et al., arXiv:1205.3005)."}, "notes": ["The bands, and so the gap, were made self-consistent with spin–orbit coupling, with no atom moved.", "The crystal has an inversion, which with time reversal keeps every level twofold, so no band's spins are split.", "Coordinates of k are in the reciprocal axes of the conventional cell.", "The remaining notes are on the crystal's structure and ground state.", "The gap in r²SCAN is typically 20 to 30% too narrow, by our tests."], "structure": {"cell": {"a": 9.352, "b": 3.984, "c": 6.937, "beta": 98.21}, "sites": [["Ca", "4i", 0.3137, 0, 0.2273], ["C", "2a", 0, 0, 0], ["N", "4i", 0.1185, 0, 0.9437], ["Cl", "4i", 0.3727, 0, 0.6469]], "relaxed_in": "r²SCAN", "starting_structure": "a calculated one, made by putting other elements into a structure from the Materials Project or the Crystallography Open Database and relaxing it with the learned potential PET-OMat"}, "values": {"r²SCAN_gap_without_the_coupling_eV": 5.04, "r²SCAN_gap_with_the_coupling_eV": 5.04, "valence_top_at": "near k = (1.04, 0, −0.4)", "conduction_bottom_at": "near k = (0.66, 0.39, 0.38)", "valence_spin_splitting_meV": 0, "valence_spin_splitting_coefficient_α_eV_Å": 0, "conduction_spin_splitting_meV": 0, "conduction_spin_splitting_coefficient_α_eV_Å": 0}, "ground_state": {"method": "r²SCAN", "program": "dft", "energy_above_hull_meV_per_atom": 0, "magnetic_order": "none"}, "notes_on_the_results": {"notes": ["Without the coupling, neither edge is a threefold level that lies clear of the other bands, so no split-off energy is given."]}, "run_times": {"this_property": ["r²SCAN+SOC single point with band energies (7 atoms, 72 k-points, with a search for the band edges over many further k-points): 15 s on 16 vCPUs (Intel Xeon)."]}}